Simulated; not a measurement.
{"formula": "Sr3CoIrO6", "space_group": "R-3c", "property": "surface energy and band edges", "of": {"face": "(0 1 -1 2)", "terminations": ["half a plane of O, with SrCo at 1.12 Å, O at 1.64 Å, O at 2.27 Å and Sr at 2.81 Å beneath it as cut", "O, with half a plane of O at 0.66 Å and Sr at 1.17 Å beneath it as cut"]}, "method": {"name": "r²SCAN on a slab, with HSE06 for the band edges that are marked so", "program": "dft", "known_error": "We haven't tested such a face's values against measurement."}, "notes": ["The slab was started in the crystal's magnetic order, and no other was tried at the face.", "The moments are sizes, for each element's outermost atoms, however deep those lie. Each is within a sphere whose radius is about 0.4 of its atom's shortest bond, so a change in that bond at the face changes the value by that alone.", "The cut isn't flat, but goes round some atoms.", "The cut breaks 18.8 Sr–O (2.45 to 2.74 Å), 7.8 Co–O (2.09 to 2.26 Å) and 1.6 Ir–O (2.03 Å) bonds per nm², for the two new faces together.", "The slab's two sides differ, so its energy and stress are their means, and any pair of numbers is in the order of the terminations.", "The slab's atoms weren't shaken in DFT, so any distortion that orders the orbitals at the face may have been missed. In our tests with a U on six faces whose ions have a choice of orbitals, shaking lowered two surface energies, by 12 and 23%.", "The slab is bare and stoichiometric. A learned potential (PET-OMat) chose its cut and starting positions, from which r²SCAN relaxed it, with its middle held. A reconstruction may have been missed.", "The values leave out spin–orbit coupling.", "The remaining notes are on the crystal's structure and ground state.", "The magnetic orders were compared without spin–orbit coupling, which is strong on Ir, and can change which is lowest.", "r²SCAN can choose the wrong magnetic order, or give one to a crystal that really has none."], "caution": "Some of these results are doubtful; see the notes after them.", "structure": {"cell": {"a": 9.621, "c": 11.043}, "sites": [["Sr", "18e", 0.3659, 0, 0.25], ["Co", "6a", 0, 0, 0.25], ["Ir", "6b", 0, 0, 0], ["O", "36f", 0.0202, 0.1722, 0.3842]], "relaxed_in": "r²SCAN", "starting_structure": "a calculated one from the Materials Cloud three-dimensional crystals database, as copied in the data set Massive Atomic Diversity", "slab": {"atoms": 110, "thickness_A": 23.1, "surface_cell": {"a": 6.64, "b": 9.64, "gamma": 89.9}}}, "values": {"mean_surface_energy_J_per_m2": 1.22, "ionisation_energy_eV": null, "electron_affinity_eV": null, "mean_tensile_surface_stress_averaged_over_directions_N_per_m": 0.3, "outer_atoms_move_out_from_slab_middle_A": [{"O": -0.42}, {"O": -0.19}], "moment_within_spheres_of_topmost_atoms_μB": [{"Co": 2.33, "Ir": 0.18}, {"Co": 2.63, "Ir": {"least": 0.41, "greatest": 0.94}}], "their_moment_within_spheres_in_the_crystal_μB": [{"Co": 2.64, "Ir": 0.42}, {"Co": 2.64, "Ir": 0.42}]}, "ground_state": {"method": "r²SCAN", "program": "dft", "energy_above_hull_meV_per_atom": 8, "magnetic_order": "ferromagnetic", "kind_of_order_is_decided_in_this_method": false}, "notes_on_the_results": {"notes": ["Once relaxed, the slab seems to have an electric field inside, which tilts its levels from one face to the other. So its levels are unreliable, and aren't given as values.", "In r²SCAN+U (U = 2.3 eV on Co) the crystal has a gap of 0.45 eV. Here it's relaxed and cut without the U, which our slabs keep only for closed shells, or for magnets with a clear gap. The slab's d or f electrons may still have settled in other orbitals than the crystal's, which isn't checked directly.", "Another cut of this face gives 1.27 J/m².", "The remaining notes are on the crystal's structure and ground state.", "The magnetic order is undecided, since the lowest states are too close to rank with confidence.", "A distortion to a lower symmetry strains the crystal by up to 0.7% and shifts atoms by up to 0.08 Å, which is averaged out in the structure that is given.", "Without a U, the gap in r²SCAN of a compound with moments on an open d shell can be several times too narrow."]}, "run_times": {"this_property": ["The learned potential PET-OMat, first guess at the structure, which DFT may not use (22 atoms): 8 s on 4 vCPUs (AMD EPYC).", "The learned potential PET-OMat, screening and relaxations of candidate slabs, 4 runs: from 68 s (at most 96 atoms, 1 face) to 5.0 min (at most 96 atoms, 10 faces) on 16 vCPUs (AMD EPYC), summing to 12 min.", "r²SCAN relaxation in a fixed cell, 10 runs (spin-polarised, cell with vacuum): from 3.0 min (66 atoms, 12 k-points, 7 steps) to 26 min (110 atoms, 24 k-points, 9 steps) on 16 vCPUs (AMD EPYC), summing to 79 min.", "r²SCAN single point, 17 runs (spin-polarised): from 26 s (22 atoms, 150 k-points) to 14 min (110 atoms, 54 k-points, cell with vacuum) on 16 vCPUs (AMD EPYC), summing to 70 min.", "r²SCAN single point (110 atoms, 54 k-points, spin-polarised, cell with vacuum): 18 min on 32 vCPUs (AMD EPYC).", "r²SCAN single point with band energies, 4 runs (spin-polarised): from 14 s (22 atoms, 75 k-points, bands at 1 k-point) to 19 min (110 atoms, 54 k-points, bands at 17 k-points, cell with vacuum) on 16 vCPUs (AMD EPYC), summing to 32 min.", "r²SCAN single point with band energies (22 atoms, 30 k-points, bands at 1 k-point, spin-polarised): 29 s on 4 vCPUs (AMD EPYC).", "r²SCAN single point with band energies (110 atoms, 54 k-points, bands at 17 k-points, spin-polarised, cell with vacuum): 23 min on 32 vCPUs (AMD EPYC).", "HSE06 single point with band energies (22 atoms, 30 k-points, bands at 5 k-points, spin-polarised): 73 s on 16 vCPUs (AMD EPYC).", "HSE06 single point, 2 runs (spin-polarised, cell with vacuum): 6.7 min (44 atoms, 9 k-points) and 15 min (66 atoms, 6 k-points) on 16 vCPUs (AMD EPYC).", "HSE06 single point, 2 runs (66 atoms, 12 k-points, spin-polarised, cell with vacuum): 11 min each on 32 vCPUs (AMD EPYC).", "Together these used 91 vCPU-hours.", "These runs were for 4 cuts of its faces together."]}}